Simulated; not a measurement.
{"formula": "ZrNi9Zn2", "space_group": "R-3m", "property": "electric field gradients and quadrupole couplings", "method": {"name": "r²SCAN", "program": "our DFT code", "known_error": "In our tests on 74 crystals, none a known magnet or with a U, 83 quadrupole couplings lay typically 10% from the measured ones, but small ones can be far off, and in four salts with nearly degenerate d orbitals Fe's Mössbauer splittings were mostly 1.6 to 3 times too large."}, "notes": ["The gradients are for atoms at rest. Vzz is the tensor's principal value of largest size. A coupling is the size of eQVzz/h, for the isotope's tabulated quadrupole moment Q (Stone, IAEA, INDC(NDS)-0833, 2021). A site's number counts its element's sites in the structure's order.", "The gradients are those of the magnetic state, whose order, uneven filling of the orbitals or slight distortion can give a site a gradient or an asymmetry that the structure's symmetry forbids. Where it makes a site's atoms differ, the largest is given. An NQR line leaves out the hyperfine field of that order, which would split it."], "caution": "Some of these results are doubtful; see the notes after them.", "structure": {"cell": {"a": 4.685, "c": 22.972}, "sites": [["Zr", "3a", 0, 0, 0], ["Ni", "3b", 0, 0, 0.5], ["Ni", "6c", 0, 0, 0.3344], ["Ni", "18h", 0.1645, 0.8355, 0.248], ["Zn", "6c", 0, 0, 0.144]], "relaxed_in": "r²SCAN", "starting_structure": "a calculated one from the Alexandria database"}, "values": {"sites": {"Zr": {"Vzz_1e21_V_per_m2": 8.87, "asymmetry": 0.0, "isotope": "91Zr", "quadrupole_coupling_size_MHz": 37.7, "highest_NQR_line_MHz": 11.3}, "Ni1": {"Vzz_1e21_V_per_m2": -0.96, "asymmetry": 0.0, "isotope": "61Ni", "quadrupole_coupling_size_MHz": 3.75, "highest_NQR_line_MHz": 1.88}, "Ni2": {"Vzz_1e21_V_per_m2": -0.43, "asymmetry": 0.0, "isotope": "61Ni", "quadrupole_coupling_size_MHz": 1.67, "highest_NQR_line_MHz": 0.836}, "Ni3": {"Vzz_1e21_V_per_m2": -1.92, "asymmetry": 0.07, "isotope": "61Ni", "quadrupole_coupling_size_MHz": 7.53, "highest_NQR_line_MHz": 3.77}, "Zn": {"Vzz_1e21_V_per_m2": -0.19, "asymmetry": 0.0, "Vzz_axis": "along c", "isotope": "67Zn", "quadrupole_coupling_size_MHz": 0.561, "highest_NQR_line_MHz": 0.168}}}, "ground_state": {"method": "r²SCAN", "program": "our DFT code", "energy_above_hull_meV_per_atom": 95, "magnetic_order": "ferromagnetic", "kind_of_order_is_decided_in_this_method": false}, "notes_on_the_results": {"notes": ["The gradient at Ni1, Ni2 and Ni3 is less sure than the known error says. In our repeats of gradients over 0.3 × 10²¹ V/m² that passed our other checks, our DFT code's and VASP's sizes differed by over a quarter at 17 of 48 sites of Ni and 12 of 44 of Ir, against 4% of all others.", "At Zr, Ni1, Ni2 and Ni3, a coarser mesh of k-points may change the gradient by up to a quarter, or by 0.04 × 10²¹ V/m² where it is small.", "The remaining notes are on the crystal's structure and ground state.", "Another structure of this formula, one from Alexandria in space group P4/mmm, lies 60 meV per atom below the crystal.", "The magnetic order is undecided, since the lowest states are too close to rank with confidence. DFT often gives a metal weak moments that the real one lacks, so this one's may not be real."]}, "run_times": {"this_property": ["Our DFT code, r²SCAN single point with electric field gradients, 2 runs (12 atoms, spin-polarised): 21 s (784 k-points) and 1.7 min (1,372 k-points) on 16 vCPUs."]}}